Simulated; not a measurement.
{"formula": "LaTiTaO6", "space_group": "C2", "property": "Raman spectrum", "method": {"name": "harmonic modes at Γ, from force constants, Born charges and Raman tensors by perturbation theory in r²SCAN, with Placzek's formula for a powder's areas at 532 nm and 300 K, off resonance", "program": "The DFT code, with our own scripts for the modes, their symmetries and their areas", "known_error": "In our tests on 40 insulators, half of 110 measured Raman lines were met within 1.4%, and nine in ten within 7%; the line of largest area was the one that is measured strongest in 8 of 10 crystals (whose spectra we took from memory), and no efficiency was set against a measured one."}, "notes": ["Strongest means of largest area. Widths aren't calculated, and a narrow line may stand taller.", "Only a few kinds of bond are examined in naming a mode's motion, so it may also stretch others.", "Stability away from Γ wasn't calculated.", "The values leave out spin–orbit coupling.", "The remaining notes are on the crystal's structure and ground state.", "In a wide-gap oxide of Ti, V, Nb, Ta, Mo or W, the gap in r²SCAN is typically 0 to 15% below the measured edge of absorption, by our tests."], "caution": "Some of these results are doubtful; see the notes after them.", "structure": {"cell": {"a": 11.226, "b": 8.861, "c": 5.272, "beta": 115.09}, "sites": [["La", "2a", 0, 0, 0], ["La", "2b", 0, 0.3877, 0.5], ["Ti", "4c", 0.2365, 0.6112, 0.2022], ["Ta", "4c", 0.2336, 0.7755, 0.6989], ["O", "4c", 0.1405, 0.1536, 0.4007], ["O", "4c", 0.1411, 0.2347, 0.8997], ["O", "4c", 0.1418, 0.6124, 0.7944], ["O", "4c", 0.1413, 0.7723, 0.2887], ["O", "4c", 0.1412, 0.9398, 0.7733], ["O", "4c", 0.146, 0.4515, 0.2789]], "relaxed_in": "r²SCAN", "starting_structure": "a calculated one from the Materials Project"}, "values": {"lines_allowed_by_symmetry": 51, "strongest_line_cm-1": 625, "strongest_line_percent_of_area": 10, "strongest_line_efficiency_1e-9_per_cm_per_sr": 120, "total_efficiency_1e-9_per_cm_per_sr": 1100, "lines": [{"frequency_cm-1": 68, "symmetry": "A", "area_percent_of_strongest": 3, "kinetic_energy_and_motion": "La 59%, Ta 31%"}, {"frequency_cm-1": 79, "symmetry": "A", "area_percent_of_strongest": 37, "kinetic_energy_and_motion": "Ta 68%, Ti 16%"}, {"frequency_cm-1": 87, "symmetry": "B", "area_percent_of_strongest": 9, "kinetic_energy_and_motion": "Ta 48%, Ti 38%"}, {"frequency_cm-1": 102, "symmetry": "B", "area_percent_of_strongest": 12, "kinetic_energy_and_motion": "La 74%"}, {"frequency_cm-1": 103, "symmetry": "A", "area_percent_of_strongest": 10, "kinetic_energy_and_motion": "La 50%, Ta 27%"}, {"frequency_cm-1": 115, "symmetry": "B", "area_percent_of_strongest": 3, "kinetic_energy_and_motion": "La 57%, O 28%"}, {"frequency_cm-1": 123, "symmetry": "B", "area_percent_of_strongest": 4, "kinetic_energy_and_motion": "La 95%"}, {"frequency_cm-1": 129, "symmetry": "A", "area_percent_of_strongest": 7, "kinetic_energy_and_motion": "La 41%, Ta 41%"}, {"frequency_cm-1": 141, "symmetry": "B", "area_percent_of_strongest": 3, "kinetic_energy_and_motion": "La 66%, Ta 18%"}, {"frequency_cm-1": 164, "symmetry": "B", "area_percent_of_strongest": 29, "kinetic_energy_and_motion": "Ta 56%, O 37%"}, {"frequency_cm-1": 165, "symmetry": "A", "area_percent_of_strongest": 27, "kinetic_energy_and_motion": "O 50%, Ti 36%"}, {"frequency_cm-1": 186, "symmetry": "B", "area_percent_of_strongest": 39, "kinetic_energy_and_motion": "O 73%"}, {"frequency_cm-1": 206, "symmetry": "A", "area_percent_of_strongest": 61, "kinetic_energy_and_motion": "O 96%"}, {"frequency_cm-1": 210, "symmetry": "A", "area_percent_of_strongest": 5, "kinetic_energy_and_motion": "O 87%"}, {"frequency_cm-1": 227, "symmetry": "B", "area_percent_of_strongest": 3, "kinetic_energy_and_motion": "O 93%"}, {"frequency_cm-1": 234, "symmetry": "A", "area_percent_of_strongest": 9, "kinetic_energy_and_motion": "O 69%, Ti 23%"}, {"frequency_cm-1": 239, "symmetry": "B", "area_percent_of_strongest": 11, "kinetic_energy_and_motion": "O 82%"}, {"frequency_cm-1": 248, "symmetry": "A", "area_percent_of_strongest": 9, "kinetic_energy_and_motion": "O 78%, Ta 19%"}, {"frequency_cm-1": 255, "symmetry": "B", "area_percent_of_strongest": 10, "kinetic_energy_and_motion": "O 87%"}, {"frequency_cm-1": 274, "symmetry": "B", "area_percent_of_strongest": 5, "kinetic_energy_and_motion": "O 76%"}, {"frequency_cm-1": 289, "symmetry": "B", "area_percent_of_strongest": 8, "kinetic_energy_and_motion": "O 50%, Ti 46%"}, {"frequency_cm-1": 293, "symmetry": "A", "area_percent_of_strongest": 29, "kinetic_energy_and_motion": "O 97%"}, {"frequency_cm-1": 309, "symmetry": "A", "area_percent_of_strongest": 20, "kinetic_energy_and_motion": "O 84%"}, {"frequency_cm-1": 333, "symmetry": "A", "area_percent_of_strongest": 4, "kinetic_energy_and_motion": "Ti 45%, O 41%"}, {"frequency_cm-1": 350, "symmetry": "A", "area_percent_of_strongest": 10, "kinetic_energy_and_motion": "Ti 65%, O 30%; stretches Ti–O"}, {"frequency_cm-1": 352, "symmetry": "B", "area_percent_of_strongest": 11, "kinetic_energy_and_motion": "Ti 50%, O 41%"}, {"frequency_cm-1": 369, "symmetry": "B", "area_percent_of_strongest": 4, "kinetic_energy_and_motion": "O 87%"}, {"frequency_cm-1": 385, "symmetry": "B", "area_percent_of_strongest": 6, "kinetic_energy_and_motion": "O 72%, Ti 26%"}, {"frequency_cm-1": 388, "symmetry": "A", "area_percent_of_strongest": 4, "kinetic_energy_and_motion": "O 72%, Ti 22%"}, {"frequency_cm-1": 409, "symmetry": "A", "area_percent_of_strongest": 5, "kinetic_energy_and_motion": "O 97%; stretches Ti–O"}, {"frequency_cm-1": 431, "symmetry": "B", "area_percent_of_strongest": 20, "kinetic_energy_and_motion": "O 92%; stretches Ti–O"}, {"frequency_cm-1": 439, "symmetry": "A", "area_percent_of_strongest": 30, "kinetic_energy_and_motion": "O 95%; stretches Ti–O"}, {"frequency_cm-1": 448, "symmetry": "B", "area_percent_of_strongest": 3, "kinetic_energy_and_motion": "O 89%; stretches Ti–O"}, {"frequency_cm-1": 458, "symmetry": "B", "area_percent_of_strongest": 4, "kinetic_energy_and_motion": "O 85%; stretches Ti–O"}, {"frequency_cm-1": 474, "symmetry": "A", "area_percent_of_strongest": 24, "kinetic_energy_and_motion": "O 83%; stretches Ti–O"}, {"frequency_cm-1": 490, "symmetry": "A", "area_percent_of_strongest": 4, "kinetic_energy_and_motion": "O 97%; stretches Ti–O"}, {"frequency_cm-1": 501, "symmetry": "B", "area_percent_of_strongest": 37, "kinetic_energy_and_motion": "O 98%; stretches Ta–O"}, {"frequency_cm-1": 516, "symmetry": "A", "area_percent_of_strongest": 17, "kinetic_energy_and_motion": "O 91%; stretches Ta–O"}, {"frequency_cm-1": 527, "symmetry": "B", "area_percent_of_strongest": 3, "kinetic_energy_and_motion": "O 78%; stretches Ta–O"}, {"frequency_cm-1": 541, "symmetry": "B", "area_percent_of_strongest": 16, "kinetic_energy_and_motion": "O 95%; stretches Ta–O"}, {"frequency_cm-1": 548, "symmetry": "A", "area_percent_of_strongest": 27, "kinetic_energy_and_motion": "O 87%; stretches Ta–O and Ti–O"}, {"frequency_cm-1": 567, "symmetry": "B", "area_percent_of_strongest": 3, "kinetic_energy_and_motion": "O 86%; stretches Ti–O"}, {"frequency_cm-1": 571, "symmetry": "A", "area_percent_of_strongest": 23, "kinetic_energy_and_motion": "O 90%; stretches Ta–O"}, {"frequency_cm-1": 602, "symmetry": "B", "area_percent_of_strongest": 66, "kinetic_energy_and_motion": "O 96%; stretches Ta–O"}, {"frequency_cm-1": 625, "symmetry": "A", "area_percent_of_strongest": 100, "kinetic_energy_and_motion": "O 95%; stretches Ta–O"}, {"frequency_cm-1": 636, "symmetry": "B", "area_percent_of_strongest": 23, "kinetic_energy_and_motion": "O 94%; stretches Ta–O"}, {"frequency_cm-1": 667, "symmetry": "A", "area_percent_of_strongest": 5, "kinetic_energy_and_motion": "O 97%; stretches Ta–O"}, {"frequency_cm-1": 685, "symmetry": "B", "area_percent_of_strongest": 23, "kinetic_energy_and_motion": "O 97%; stretches Ti–O"}, {"frequency_cm-1": 688, "symmetry": "A", "area_percent_of_strongest": 97, "kinetic_energy_and_motion": "O 99%; stretches Ti–O"}, {"frequency_cm-1": 766, "symmetry": "B", "area_percent_of_strongest": 12, "kinetic_energy_and_motion": "O 97%; stretches Ta–O"}, {"frequency_cm-1": 770, "symmetry": "A", "area_percent_of_strongest": 42, "kinetic_energy_and_motion": "O 100%; stretches Ta–O"}], "optical_modes_by_where_symmetry_allows_them": {"Raman and infrared": "25A + 26B"}, "mean_electronic_permittivity": 4.59}, "ground_state": {"method": "r²SCAN", "program": "dft", "energy_above_hull_meV_per_atom": 16, "magnetic_order": "none"}, "notes_on_the_results": {"notes": ["The line at 688 cm⁻¹ is 97% as strong as the strongest, so a small error could make them change places.", "In the vibration at 625 cm⁻¹, with the largest move of an atom taken as 0.1 Å, the first-order changes of length include −0.04 to +0.05 Å for Ti–O (1.88 to 2.01 Å long, and changing most at 1.95), −0.07 to +0.09 Å for Ta–O (1.92 to 2.03 Å long, and changing most at 1.96) and −0.09 to +0.06 Å for La–O (2.42 to 2.80 Å long, and changing most at 2.62).", "For the three strongest lines, the sites with at least 15% of the kinetic energy are: O4 (44%), O5 (20%) and O1 (18%) in the A line at 625 cm⁻¹; O6 (44%) in the A line at 688 cm⁻¹; O4 (45%) and O1 (25%) in the B line at 602 cm⁻¹. An element's sites are numbered in the structure's order.", "Polar modes are given at their transverse frequencies, with only the Raman area that is scattered within about 15 cm⁻¹ of those. Their longitudinal and oblique waves scatter at other frequencies, up to 794 cm⁻¹, and are left out of the lines, the total and the shares.", "The remaining notes are on the crystal's structure and ground state.", "The crystal lies 16 meV per atom above another structure of this formula, one from the Materials Project in space group Pna2_1."]}, "run_times": {"this_property": ["r²SCAN DFPT Γ-point phonons, permittivity and Born charges with their ground state (18 atoms, 36 k-points, further k-points of its own for the field's response): 99 s on 16 vCPUs (Intel Xeon).", "r²SCAN DFPT Raman tensors and χ⁽²⁾ with their ground state (18 atoms, 3×3×3 k-mesh, 36-point k-mesh for the density and further k-points of its own for the field's response): 96 s on 16 vCPUs (Intel Xeon).", "Together these used 52 vCPU-minutes."]}}